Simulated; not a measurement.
{"fragment": "Mo(cyclo[CCHCHCHCHCH])", "formula": "MoC6H5", "face": "Mo(110)", "about": "Part of a network of reactions for the thermal atomic layer deposition of Mo on itself. The slab was cut from the crystal at rev-vdW-DF2's lattice (a = 3.149 Å), and is 6.7 Å thick, with its lowest 50% of atoms held. In rev-vdW-DF2's tests of this slab with Cl, CO and an adatom, a finer k-mesh than the energies' moved an energy of adsorption by up to 0.03 eV (1.5%), a wider cell (where the site was the same) by 0.02 eV (0.8%), and more held layers by 0.02 eV (0.9%), where the percentages are of those energies' mean size. ", "method": "Plane-wave PAW DFT. rev-vdW-DF2 made the structures and vibrations, from starts that learned potentials proposed, and r²SCAN+rVV10, optB88-vdW and RPBE are single points on those structures. optB88-vdW is close kin to rev-vdW-DF2, so their agreement shows little, and RPBE has no dispersion, so it binds large fragments too weakly. A star marks what is adsorbed. Each fragment is alone in its cell on a clean face, where a film that grows is crowded and rough. Energies are electronic, with no zero-point energy unless they say so. The slab is Mo64, with its lowest 32 atoms held, in a cell of 1.12 nm² by 22.5 Å, with a dipole correction. Its k-mesh is 2×2 shifted for structures and 3×3 for energies, which are extrapolated from a Gaussian smearing of 0.2 eV. Each energy had a search for lower electronic states. rev-vdW-DF2's also tested for a magnet, and the other methods have spin only where it found one. Free molecules and solids were relaxed in rev-vdW-DF2 too, in cells and meshes of their own, and each method has one cutoff for them and the slab. Atoms count as bonded within 1.22 times the sum of their covalent radii plus 0.1 Å, and hollows of different stacking aren't told apart. Wavenumbers are with the slab held still, so by the reduced mass the stretch of a bond to one of its atoms is too low, by up to about half where that atom is much the lighter.", "search": "The learned potential PET-MAD relaxed 112 starts, which were made by docking it at random sites. It then tried 96 changes to the lowest. Another learned potential relaxed 144 more starts. DFT relaxed 5 of the proposed structures.", "known_errors": ["Against 9 binding energies of H, O and small molecules on Ru, Rh and Ir, derived from measurements, the mean absolute error was 0.33 eV (29% of the mean size) in rev-vdW-DF2, 0.49 (43%) in r²SCAN+rVV10, 0.33 (29%) in optB88-vdW and 0.29 (25%) in RPBE. In rev-vdW-DF2, all of them were too strong. RPBE's error is mostly that of NH₃ and two alkanes, which it binds too weakly or not at all. In rev-vdW-DF2, 7 differences between them of over 0.2 eV (0.61 on average) were 25% off, and 100% had the right sign. So rev-vdW-DF2 missed our pass mark (0.2 eV and 25%, with differences under 50% off and 85% right in sign). Trends between faces are barely tested. No measured case had a halogen, a precursor or a large ligand, or was on Mo or a compound.", "In all 26 whole reactions that were checked against tabulated enthalpies (of metal halides, carbonyls and RuO₄), all four methods put the way from the gaseous precursor to the film too far uphill, by a mean 1.6 to 1.9 eV a molecule (47% to 57% of the mean size). Their spread doesn't show this error, and how it's shared among the steps is unknown.", "A random 75 early fragments were searched again, about three times as hard and from another seed. In rev-vdW-DF2 that found a state over 0.1 eV lower (3% of a mean formation energy) in 6 of them, by at most 0.8 eV. The larger ones among them had had about 50 to 65 starts on PET-MAD, where later ones have 112."], "first_starts_that_became_something_else_on_PET-MAD": {"Mo(cyclo[CCCHCHCHCH])* + H*": 2, "Mo([CH][CH][C]1[CH]2[CH][CH]12)*": 1, "MoH(CCHCHCCHC)* + H*": 1}, "formation_energy_eV": {"reaction": "Mo(solid) + 6 CH4(g) → Mo(cyclo[CCHCHCHCHCH])* + 9.5 H2(g)", "rev-vdW-DF2": 5.27, "r²SCAN+rVV10": 5.99, "optB88-vdW": 5.33, "RPBE": 7.38, "range": "2.11 eV, 35% of their mean size (0.72 eV without RPBE)", "signs": "agree"}, "in_rev-vdW-DF2": {"bonded": "Mo to 4 Mo; C to 1 Mo (×3); C to 2 Mo (×2); C to 3 Mo", "bonds_to_the_slab_Å": {"Mo1–Mo(s)": [2.44, 2.44, 2.75, 3.12], "C2–Mo(s)": [2.16], "C3–Mo(s)": [2.53, 2.57], "C5–Mo(s)": [2.21], "C7–Mo(s)": [2.53, 2.63, 2.64], "C9–Mo(s)": [2.21], "C11–Mo(s)": [2.52, 2.57]}, "own_bonds_Å": {"Mo1–C2": 2.13, "C2–C3": 1.47, "C3–C5": 1.44, "C5–C7": 1.46, "C7–C9": 1.46, "C2–C11": 1.47, "C9–C11": 1.44}, "bader_charge_e": -1.05, "bader_charges_e": {"Mo1": 0.25, "C2": -0.46, "C3": -0.19, "C5": -0.18, "C7": -0.24, "C9": -0.18, "C11": -0.19}, "work_function_eV": {"clean": 4.84, "with_it": 4.15}, "d_band_centre_of_the_bonded_atoms_when_clean_eV": -0.21, "largest_move_of_a_slab_atom_Å": 0.11, "wavenumbers_cm-1": "88 110 116 210 211 229 244 254 284 491 509 546 582 608 666 694 834 846 854 860 923 940 975 1058 1080 1184 1240 1293 1309 1336 1345 2834 2957 2961 3063 3064", "poses_and_their_eV_above_it_on_the_structures_mesh": [["Mo to 4 Mo; C to 1 Mo (×3); C to 2 Mo (×2); C to 3 Mo", 0.0], ["Mo to 3 Mo; C to 1 Mo (×3); C to 2 Mo (×3)", 0.36], ["Mo to 4 Mo; C to 2 Mo (×3); C to 1 Mo (×3)", 0.46], ["Mo to 4 Mo; C to 2 Mo (×4); C to 1 Mo (×2)", 0.51]], "structure_Å": "Mo1 0.00 0.00 1.93; C2 1.72 -1.21 2.26; C3 1.65 -2.68 2.20; H4 0.69 -3.13 2.49; C5 2.82 -3.52 2.28; H6 2.75 -4.49 2.77; C7 4.12 -2.90 2.06; H8 5.00 -3.52 2.34; C9 4.26 -1.47 2.28; H10 5.16 -1.08 2.77; C11 3.08 -0.65 2.19; H12 3.19 0.41 2.48; Mo(s) -1.07 -1.15 0.07; Mo(s) -2.03 1.43 0.04; Mo(s) 1.67 -1.18 0.10; Mo(s) 0.73 1.40 0.07; Mo(s) 2.57 -3.73 0.09; Mo(s) 5.35 -3.78 0.03; Mo(s) 4.37 -1.18 0.09"}, "notes_on_the_results": {"doubts": ["It has a ring that lies on the slab, and holds its Mo by only one carbon, so it's well on the way to splitting."]}, "run_times": ["a search for a fragment's poses with the learned potential PET-MAD (76 atoms): 623 s on 16 vCPUs (AMD EPYC).", "relaxations with a learned potential, and not DFT (76 atoms): 19 s on one shared H100.", "rev-vdW-DF2 relaxation of a slab, 6 runs (64 to 76 atoms): 29 to 210 s each on 16 vCPUs (AMD EPYC).", "rev-vdW-DF2 single point on a slab, with a search for lower electronic states, 3 runs (64 to 76 atoms): 19 to 351 s each on 16 vCPUs (AMD EPYC).", "r²SCAN+rVV10 single point on a slab, with a search for lower electronic states, 2 runs (64 to 76 atoms): 123 to 196 s each on 16 vCPUs (AMD EPYC).", "optB88-vdW single point on a slab, with a search for lower electronic states, 2 runs (64 to 76 atoms): 37 to 71 s each on 16 vCPUs (AMD EPYC).", "RPBE single point on a slab, with a search for lower electronic states, 2 runs (64 to 76 atoms): 32 to 68 s each on 16 vCPUs (AMD EPYC).", "rev-vdW-DF2 force constants of an adsorbate by finite differences in the DFT code, 2 runs (76 atoms): 576 to 674 s each on 16 vCPUs (AMD EPYC)."]}